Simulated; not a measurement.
{"formula": "Ta3Nb3Ir2", "space_group": "Pmm2", "property": "relaxed structure and formation energy", "method": {"name": "r²SCAN", "program": "our DFT code", "known_error": "On alloys and other crystals with few anions or none in our tests, it missed measured formation enthalpies by 0.05 eV per atom and volumes by 1.5% on average. Its competing phases and elements may have used one too. Put on one zero, their energies agreed within 0.13 meV per atom in nine of ten, but about one magnetic run in fifty ended in another state."}, "notes": ["A learned potential took the relaxation's first steps, and DFT finished it. No distortion of lower symmetry was looked for, except any that an order of spins or orbitals brings, so the crystal may be unstable against one.", "The values with spin–orbit coupling rest on a further run, with no atom moved. All the others leave it out. In our tests on six compounds, our DFT code and VASP differed by 0.01 eV per atom on average in the coupling's effect on the formation energy.", "The hull is built from a list of measured and predicted phases of these elements, in the same method. Most of those were relaxed by a learned potential and then loosely by DFT, which in a few left the potential's cell as it was.", "In our tests the cohesive energies of 22 transition metals missed by 0.4 eV per atom on average, and a compound carries its elements' errors in proportion.", "The states at the Fermi level are averaged over about 0.1 eV.", "A label such as Ta1 counts that element's sites, in the structure's order.", "The formation energy is relative to bcc Ta, bcc Nb and fcc Ir."], "structure": {"cell": {"a": 5.119, "b": 5.17, "c": 5.146}, "sites": [["Ta", "1a", 0, 0, 0], ["Ta", "2h", 0.5, 0.2497, 0.2489], ["Nb", "1a", 0, 0, 0.4986], ["Nb", "2f", 0.2503, 0.5, 0.7495], ["Ir", "1b", 0, 0.5, 0.2475], ["Ir", "1c", 0.5, 0, 0.7511]], "relaxed_in": "r²SCAN", "before_relaxation": {"source": "a calculated one from the Open Quantum Materials Database", "space_group": "Pmm2", "cell": {"a": 5.15, "b": 5.193, "c": 5.171}, "sites": [["Ta", "1a", 0, 0, 0], ["Ta", "2h", 0.5, 0.2496, 0.2489], ["Nb", "1a", 0, 0, 0.4984], ["Nb", "2f", 0.2504, 0.5, 0.7495], ["Ir", "1b", 0, 0.5, 0.2482], ["Ir", "1c", 0.5, 0, 0.7502]]}}, "values": {"formation_energy_eV_per_atom": -0.517, "energy_above_hull_meV_per_atom": 0, "cohesive_energy_eV_per_atom": 7.69, "band_gap_eV": 0.0, "states_at_fermi_level_per_eV_per_atom": 0.41, "unenhanced_sommerfeld_coefficient_mJ_per_K2_per_mol_of_atoms": 0.97, "density_g_per_cm3": 14.7, "volume_Å3_per_atom": 17.03, "magnetic_order": "none", "formation_energy_with_spin_orbit_eV_per_atom": -0.536, "band_gap_with_spin_orbit_eV": 0.0, "states_at_fermi_level_with_spin_orbit_per_eV_per_atom": 0.42, "dimensions_of_bonding": 3, "is_polar": true, "nearest_neighbours_Å": {"Nb–Nb": 2.56, "Ta–Nb": 2.57, "Ta–Ta": 2.58, "Ta–Ir": 2.86, "Nb–Ir": 2.87}, "neighbours": {"Ta1": "6 Nb (1 at 2.57, 1 at 2.58 and 4 at 3.16 Å), 4 Ir (2 at 2.86 and 2 at 2.88 Å) and 4 Ta at 3.14 Å", "Ta2": "4 Ta (1 at 2.58, 1 at 2.59 and 2 at 3.14 Å), 4 Ir (3 at 2.87 and 1 at 2.89 Å) and 6 Nb (2 at 3.14 and 4 at 3.15 Å)", "Nb1": "6 Ta (1 at 2.57, 1 at 2.58 and 4 at 3.14 Å), 4 Ir (2 at 2.87 and 2 at 2.89 Å) and 4 Nb at 3.16 Å", "Nb2": "4 Nb (2 at 2.56 and 2 at 3.16 Å), 4 Ir (1 at 2.87 and 3 at 2.88 Å) and 6 Ta (4 at 3.15 and 2 at 3.16 Å)", "Ir1": "6 Nb (2 at 2.87, 2 at 2.88 and 2 at 2.89 Å) and 6 Ta (4 at 2.87 and 2 at 2.88 Å) [icosahedron]", "Ir2": "6 Ta (2 at 2.86, 2 at 2.87 and 2 at 2.89 Å) and 6 Nb (2 at 2.87 and 4 at 2.88 Å) [icosahedron]"}, "lowest_mixture_of_other_formulas": [{"formula": "Ta2NbIr", "space_group": "Ama2", "share_of_atoms": 0.5, "formation_energy_eV_per_atom": -0.525, "structure_is_from": "OQMD"}, {"formula": "TaNb2Ir", "space_group": "Ama2", "share_of_atoms": 0.5, "formation_energy_eV_per_atom": -0.507, "structure_is_from": "OQMD"}], "energy_above_that_mixture_meV_per_atom": -1}, "notes_on_the_results": {"notes": ["Another structure of this formula, one from OQMD in space group R32, lies 2 meV per atom above the crystal, which counts as a tie, and has nearly the same volume.", "No lower state came from starting with parallel spins."]}, "run_times": {"relaxation_and_ground_state": ["The learned potential PET-MAD, first guess at the structure, which DFT may not use (8 atoms): 13 s on 4 vCPUs (Intel Xeon).", "Our DFT code, r²SCAN single point, 5 runs (8 atoms): from 15 s (250 k-points, light settings) to 36 s (640 k-points) on 4 vCPUs (AMD EPYC), summing to 2.0 min.", "Our DFT code, r²SCAN relaxation (8 atoms, 250 k-points, 5 steps): 12 s on 16 vCPUs (AMD EPYC).", "Our DFT code, r²SCAN single point with band energies (8 atoms, 320 k-points, bands at 280 k-points): 15 s on 16 vCPUs (AMD EPYC).", "Our DFT code, r²SCAN single point with density of states (8 atoms, 128 k-points, 1,024-point k-mesh for the density of states): 32 s on 4 vCPUs (AMD EPYC).", "Our DFT code, r²SCAN+SOC single point with density of states (8 atoms, 128 k-points, 1,024-point k-mesh for the density of states): 36 s on 16 vCPUs (AMD EPYC).", "Together these used 28 vCPU-minutes."]}}